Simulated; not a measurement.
{"formula": "Sb2Se2S", "space_group": "R3m", "property": "lattice thermal conductivity", "of": {"temperature_K": 300}, "method": {"name": "harmonic phonons by finite displacements in r²SCAN+rVV10", "program": "Our DFT code for the forces and phonopy 4.13 for the interpolation, with our own scripts for the force constants and sums", "known_error": "In our tests of r²SCAN, 11 of 136 crystals with a measured structure had an imaginary mode, and in 7 crystals whose lowest mode was at 20i to 73i cm⁻¹, VASP's lay within 9 cm⁻¹ of it."}, "notes": ["Wavevectors q are in the reciprocal axes of the conventional cell.", "The values leave out spin–orbit coupling.", "The remaining notes are on the crystal's structure and ground state.", "Without spin–orbit coupling, a narrow gap in r²SCAN+rVV10 of a compound of Sb, Te, Hg or Tl can be too wide as well as too narrow.", "With spin–orbit coupling a gap in r²SCAN+rVV10 is usually too narrow, so it needn't be nearer the real one than the gap without."], "caution": "Some of these results are doubtful; see the notes after them.", "structure": {"cell": {"a": 3.983, "c": 28.615}, "sites": [["Sb", "3a", 0, 0, 0], ["Sb", "3a", 0, 0, 0.2004], ["Se", "3a", 0, 0, 0.388], ["Se", "3a", 0, 0, 0.5997], ["S", "3a", 0, 0, 0.8189]], "relaxed_in": "r²SCAN+rVV10", "starting_structure": "a calculated one from the Alexandria database"}, "values": {"conductivity_W_per_m_K": null}, "ground_state": {"method": "r²SCAN+rVV10", "program": "our DFT code", "energy_above_hull_meV_per_atom": 47, "magnetic_order": "none"}, "notes_on_the_results": {"notes": ["No conductivity was calculated, since the Boltzmann equation needs every phonon to be real.", "There are imaginary modes at 2 of the 4 wavevectors that were calculated. The lowest calculated mode is 20i cm⁻¹ at q = (0, 1/2, 1). It has 89% of its kinetic energy on Sb, and moves the atoms mostly along c. Sb moves furthest. So the crystal would probably distort at 0 K, unless zero-point motion prevents it. Heat can make such a structure stable, which harmonic phonons can't show.", "The remaining notes are on the crystal's structure and ground state.", "Another structure of this formula, one from OQMD in space group R-3m, lies 23 meV per atom below the crystal."]}, "run_times": {"this_property": ["Our DFT code, r²SCAN+rVV10 single point (5 atoms, 512 k-points): 16 s on 4 vCPUs (AMD EPYC).", "Our DFT code, r²SCAN+rVV10 single point, 35 runs: from 13 s (5 atoms, 512 k-points) to 45 s (10 atoms, 256 k-points) on 16 vCPUs, summing to 13 min.", "Our DFT code, r²SCAN DFPT permittivity and Born charges with their ground state (5 atoms, 392 k-points, 2,646-point k-mesh for the density and further k-points of its own for the field's response): 70 s on 16 vCPUs (AMD EPYC).", "phonopy, phonon spectrum and thermal properties from given force constants (5 atoms): 2 s on 4 vCPUs (Intel Xeon).", "phonopy, phonon density of states from given force constants (5 atoms): 1 s on 4 vCPUs (Intel Xeon).", "Together these used 3.7 vCPU-hours."]}}